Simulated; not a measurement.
{"formula": "SrZn2GaSi", "space_group": "Imm2", "property": "plasma frequency and Fermi velocity", "method": {"name": "r²SCAN", "program": "The DFT code and BoltzTraP2 26.3.1", "known_error": "In our tests on 28 metals, its plasma frequencies missed the measured ones by 13% in the median and were mostly too high, most of all in the magnets Fe and FeSn, at 1.7 and 2.6 times the measured."}, "notes": ["BoltzTraP2 interpolated the bands from 331 irreducible k-points. The sums over the Fermi surface are at 300 K, without spin–orbit coupling. The plasma frequency is Drude's, unscreened. All electrons are taken to have one mean free path λ, which isn't calculated. Correlations that make electrons heavier are left out."], "structure": {"cell": {"a": 4.194, "b": 4.286, "c": 10.843}, "sites": [["Sr", "2a", 0, 0, 0], ["Zn", "2a", 0, 0, 0.3852], ["Zn", "2b", 0, 0.5, 0.7484], ["Ga", "2b", 0, 0.5, 0.2531], ["Si", "2a", 0, 0, 0.6139]], "relaxed_in": "r²SCAN", "starting_structure": "a calculated one from the Alexandria database"}, "values": {"plasma_frequency_eV": 4.55, "rms_fermi_velocity_1e5_m_per_s": 8.76, "resistivity_times_mean_free_path_1e-16_ohm_m2": 22.3, "lowest_plasma_frequency_eV": 2.66, "highest_plasma_frequency_eV": 5.41, "resistivity_times_mean_free_path_along_best_axis_1e-16_ohm_m2": 16.1, "resistivity_times_mean_free_path_along_worst_axis_1e-16_ohm_m2": 50.3}, "ground_state": {"method": "r²SCAN", "program": "dft", "energy_above_hull_meV_per_atom": 31, "magnetic_order": "none"}, "notes_on_the_results": {"notes": ["The plasma frequency is 5.41 eV along a, 5.07 along b and 2.66 along c, with a root mean square of 4.55. On their own k-mesh, these sums have 0.20 states per eV and atom at the Fermi level.", "The resistivity times λ is 16.1 × 10⁻¹⁶ Ω m² along a, 18.9 along b and 50.3 along c, with a harmonic mean of 22.3.", "The remaining notes are on the crystal's structure and ground state.", "The crystal lies 31 meV per atom above another structure of this formula, one from OQMD in space group I4mm."]}, "run_times": {"this_property": ["r²SCAN single point with band energies, 3 runs (5 atoms, 480 k-points): from 19 s (bands at 331 k-points) to 26 s (bands at 320 k-points) on 4 vCPUs, summing to 65 s.", "BoltzTraP2, band interpolation and Boltzmann transport, 2 runs (5 atoms, 3 bands): 6 s (152 irreducible k-points) and 6 s (331 irreducible k-points) on 4 vCPUs (AMD EPYC).", "Together these used 5.1 vCPU-minutes."]}}